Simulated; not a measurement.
{"material": "amorphous SiO₂/largely crystalline HfO₂ with an oxide layer of 75% Sc and 25% Ti", "family": "dipole layers between amorphous silica and largely crystalline hafnia", "design": {"dopant": "Ti", "codopant": "Sc", "share": 75}, "added_cations_1e14_per_cm2": {"Sc": 5.44, "Ti": 1.81}, "method": "Learned potentials made this structure. NEP89 quenched the two films, and PET-MAD relaxed them, and then, with every mass set to 25 u, melted the middle of the stack at 5000 K, held it at 3200 K for 4.5 ps, cooled it to 1400 K in 9 ps and then to 100 K, and relaxed it. r²SCAN at 500 eV (PAW, Γ point, dipole correction) then relaxed it for up to 12 steps, towards 0.12 eV/Å. Atoms tagged 0 stayed where the potentials put them, and those tagged 2 moved as one body. The undoped stacks' and crystalline oxides' values were calculated beforehand in the DFT code, with the same PAW files. A threshold shift is the vacuum step of a blank, which is the same stack with a layer of HfO₂, less this stack's.", "check_against_measurements": "This method missed its check: for six elements, differences between mean shifts were 0.32 V off, where 0.25 was allowed and predicting no change gives 0.44. That supports a large change's direction, and not its size. The other quantities are unchecked. Measured with Sc alone, in other stacks: −0.05 V for a whole film of its oxide, with fixed charge taken out (Adachi et al., ECS Transactions 11(4), 157, 2007). Measured with Ti alone, in other stacks: about +0.25 V for 1 nm of its oxide (Maeng et al., Applied Physics Letters 96, 082905, 2010).", "limits": "There is no silicon channel, gate metal or fixed charge, and the layer was put at the interface by hand. The potentials have no explicit long-range electrostatics. PET-MAD's energies favour large dipoles more than r²SCAN's do, so it probably exaggerates differences between layers. The slab's free faces can set its gap. The melt's height is fixed by an assumed volume for each oxide, which the added thickness mostly repeats.", "note": "This is one small glass. Its step scatters from glass to glass by 0.6 to 1.2 V, depending on the layer, so only the mean of many is a prediction. A state's shares are as the DFT code divides it among the atoms, and another division would give other shares.", "zero_of_the_shifts": "The blank only adds HfO₂ to HfO₂, which should shift nothing, yet its vacuum step lies 0.26 ± 0.05 V from that of the stack with no layer, for an unknown cause. So the zero of these shifts is unsure by about that much, and those from the blank were mostly more negative than the measured ones. This layer's mean shift is negative from the blank and positive from the stack with no layer, so the calculation doesn't show which way it moves a threshold.", "threshold_shift_of_all_cells_V": {"mean": -0.134, "standard_error": 0.06, "cells": 128, "mean_from_the_stack_with_no_layer": 0.131}, "r2SCAN": {"vacuum_step_hafnia_less_silica_eV": -1.297, "slab_gap_eV": 3.324, "highest_filled_state_shares": {"O": 0.95, "Si": 0.0, "Hf": 0.04, "Ti": 0.0, "Sc": 0.01}, "lowest_empty_state_shares": {"O": 0.18, "Si": 0.0, "Hf": 0.02, "Ti": 0.77, "Sc": 0.03}, "threshold_shift_V": 0.206, "largest_force_left_eV_per_angstrom": 0.369, "dopants": {"Sc": {"effective_coordination_number": 4.79, "oxygen_bond_angstrom": 2.074, "share_of_its_oxygens_on_Si": 0.35, "share_of_its_oxygens_on_Hf": 0.81}, "Ti": {"effective_coordination_number": 5.54, "oxygen_bond_angstrom": 1.992, "share_of_its_oxygens_on_Si": 0.0, "share_of_its_oxygens_on_Hf": 0.92}}, "Si_O_Si_bridges": 43, "oxygens_on_one_Si": 10, "O_O_bonds": 0}, "structure_from_the_learned_potentials": {"cell_angstrom": [10.5, 10.5, 29.0], "elements": "O O O Si O O Si Si O O O O O O Si O O Si Si O O O Si O O Si Si Si Si O O O Si Si O O O O O O O O O Si O Si O O O O O O Si Si Si O Si O Si O Si O O Si O Si Si O O O O O O O Hf Hf O O O Hf O O O Hf O Hf Hf O O O O Hf O Hf O O Hf O Hf O Hf O O Hf O Hf O O O O O O Hf O O O O Hf Hf Hf O O O O O Hf O Hf O O O Hf Hf Hf O O Hf O Hf O O O O O Ti Sc O O O Sc O O O O O Sc O O O Sc O Sc Ti Sc O", "tags": "010101000100110001111001111100000010100001110011001100111000000011110011212111122111122221111111211112222122122221112211222111121211211221221121111111111111111111111", "positions_angstrom": [[1.491, 1.993, 8.925], [2.436, 4.368, 10.336], [9.067, 2.102, 5.419], [4.769, 9.262, 11.929], [9.126, 8.83, 7.576], [4.701, 5.708, 11.378], [10.117, 4.784, 8.3], [3.852, 3.66, 6.588], [1.049, 8.034, 7.643], [4.622, 8.717, 10.421], [8.272, 7.332, 5.576], [5.706, 0.946, 8.146], [7.301, 2.182, 9.81], [0.291, 10.186, 8.983], [5.2, 6.271, 7.202], [8.322, 10.027, 5.381], [3.523, 3.583, 8.148], [0.625, 0.977, 9.847], [3.136, 5.694, 11.013], [8.919, 6.293, 11.592], [0.337, 7.633, 12.709], [2.605, 4.09, 5.676], [10.39, 8.672, 8.579], [1.486, 0.552, 11.159], [8.771, 8.963, 11.867], [8.413, 2.204, 10.988], [7.653, 10.039, 11.502], [9.558, 4.818, 11.436], [1.323, 4.971, 6.05], [8.034, 4.657, 5.773], [4.728, 7.453, 6.196], [4.507, 6.543, 8.65], [7.152, 0.854, 8.897], [3.943, 8.838, 6.492], [2.655, 7.061, 10.215], [4.949, 4.838, 6.498], [10.117, 4.706, 9.897], [9.481, 3.463, 7.596], [6.614, 1.457, 5.7], [8.233, 0.871, 7.678], [0.058, 4.29, 5.31], [7.402, 10.095, 9.884], [2.456, 2.104, 13.094], [3.799, 7.842, 9.324], [1.112, 4.947, 7.678], [1.286, 8.006, 6.031], [9.83, 1.783, 10.348], [3.503, 2.094, 10.553], [4.82, 10.1, 6.066], [6.773, 6.34, 7.464], [2.615, 5.663, 12.609], [10.2, 7.868, 9.964], [9.26, 3.594, 5.979], [5.319, 1.043, 6.556], [2.724, 3.017, 9.435], [4.414, 8.227, 13.133], [2.833, 1.219, 11.768], [9.29, 6.03, 7.661], [9.034, 8.709, 5.952], [0.013, 8.662, 5.302], [8.076, 6.075, 6.58], [2.578, 8.879, 5.642], [1.52, 6.485, 5.553], [8.101, 0.973, 6.055], [6.302, 9.621, 12.239], [7.39, 6.062, 15.372], [9.751, 7.708, 11.534], [7.361, 0.032, 16.073], [3.565, 8.89, 8.071], [4.25, 2.17, 6.16], [3.866, 0.071, 12.212], [8.045, 1.026, 12.053], [6.809, 5.416, 22.991], [2.394, 3.768, 19.758], [4.097, 5.654, 23.091], [3.531, 9.432, 19.034], [9.886, 3.15, 15.498], [7.801, 2.09, 17.796], [10.181, 5.687, 17.462], [4.214, 1.751, 23.13], [8.121, 0.302, 23.133], [9.703, 8.744, 17.343], [4.875, 3.483, 19.306], [8.832, 8.725, 19.189], [5.15, 2.24, 16.921], [6.878, 7.344, 22.305], [1.315, 3.61, 21.522], [5.175, 7.366, 23.524], [10.395, 3.534, 23.11], [8.858, 6.738, 14.959], [1.35, 4.977, 15.189], [1.911, 4.036, 13.491], [7.727, 6.836, 18.707], [1.001, 10.082, 16.597], [8.085, 1.428, 20.747], [2.697, 0.825, 17.03], [9.471, 9.124, 22.926], [2.291, 6.57, 20.211], [3.658, 5.468, 19.37], [2.238, 9.778, 15.028], [9.372, 1.699, 19.135], [7.938, 8.102, 23.698], [8.224, 6.226, 21.16], [9.087, 5.153, 22.685], [5.604, 2.0, 21.698], [3.368, 2.15, 18.62], [2.628, 2.16, 22.049], [4.807, 5.441, 21.276], [9.936, 10.341, 19.44], [2.243, 5.066, 22.528], [2.892, 0.043, 23.29], [8.396, 9.057, 21.216], [6.299, 3.922, 21.543], [8.434, 3.664, 11.635], [3.159, 9.383, 21.013], [10.277, 7.257, 19.485], [10.17, 6.813, 23.171], [4.086, 8.98, 22.76], [6.02, 7.507, 17.913], [3.93, 8.904, 15.075], [4.544, 3.701, 23.605], [5.405, 0.061, 23.251], [7.932, 3.341, 22.589], [4.712, 9.044, 17.043], [2.322, 5.952, 17.735], [9.146, 5.485, 19.349], [4.458, 7.561, 19.183], [9.298, 1.845, 22.467], [7.357, 4.18, 19.724], [0.119, 0.396, 23.078], [2.528, 3.314, 17.006], [6.417, 3.684, 17.907], [6.741, 0.161, 21.625], [0.478, 3.828, 16.937], [10.497, 1.411, 17.344], [2.79, 7.394, 22.986], [1.6, 0.264, 21.557], [6.79, 7.498, 16.009], [1.207, 6.871, 21.779], [5.712, 8.815, 21.357], [0.163, 1.939, 20.937], [10.404, 5.094, 21.063], [0.749, 8.84, 21.894], [4.835, 0.505, 18.789], [0.894, 7.151, 17.727], [8.553, 8.851, 15.769], [3.872, 6.856, 15.184], [6.983, 9.295, 18.386], [3.723, 3.912, 14.602], [3.631, 1.9, 15.522], [5.014, 5.462, 17.654], [6.48, 5.686, 14.11], [10.012, 3.621, 18.787], [7.369, 4.864, 16.506], [2.34, 0.786, 19.675], [8.957, 1.48, 15.99], [0.949, 7.697, 15.96], [9.89, 10.319, 15.287], [0.179, 4.546, 12.578], [3.406, 5.209, 16.168], [4.865, 0.282, 15.271], [0.279, 6.651, 14.408], [5.782, 0.246, 16.993], [4.738, 6.092, 13.346], [1.843, 8.865, 18.096]]}, "structure_after_r2SCAN": {"cell_angstrom": [10.5, 10.5, 29.0], "elements": "O O O Si O O Si Si O O O O O O Si O O Si Si O O O Si O O Si Si Si Si O O O Si Si O O O O O O O O O Si O Si O O O O O O Si Si Si O Si O Si O Si O O Si O Si Si O O O O O O O Hf Hf O O O Hf O O O Hf O Hf Hf O O O O Hf O Hf O O Hf O Hf O Hf O O Hf O Hf O O O O O O Hf O O O O Hf Hf Hf O O O O O Hf O Hf O O O Hf Hf Hf O O Hf O Hf O O O O O Ti Sc O O O Sc O O O O O Sc O O O Sc O Sc Ti Sc O", "tags": "010101000100110001111001111100000010100001110011001100111000000011110011212111122111122221111111211112222122122221112211222111121211211221221121111111111111111111111", "positions_angstrom": [[1.491, 1.993, 8.925], [2.316, 4.3, 10.37], [9.067, 2.102, 5.419], [4.778, 9.161, 11.882], [9.126, 8.83, 7.576], [4.575, 5.583, 11.163], [10.117, 4.784, 8.3], [3.852, 3.66, 6.588], [1.049, 8.034, 7.643], [4.679, 8.647, 10.367], [8.272, 7.332, 5.576], [5.706, 0.946, 8.146], [7.309, 2.181, 9.8], [0.242, 10.21, 8.922], [5.2, 6.271, 7.202], [8.322, 10.027, 5.381], [3.523, 3.583, 8.148], [0.6, 0.968, 9.811], [3.008, 5.733, 10.906], [8.793, 6.327, 11.482], [0.278, 7.608, 12.627], [2.605, 4.09, 5.676], [10.39, 8.672, 8.579], [1.486, 0.449, 11.062], [8.722, 8.962, 11.881], [8.399, 2.204, 10.994], [7.615, 10.041, 11.505], [9.454, 4.859, 11.391], [1.323, 4.971, 6.05], [8.034, 4.657, 5.773], [4.728, 7.453, 6.196], [4.507, 6.543, 8.65], [7.152, 0.854, 8.897], [3.943, 8.838, 6.492], [2.57, 7.086, 10.08], [4.949, 4.838, 6.498], [10.076, 4.707, 9.886], [9.481, 3.463, 7.596], [6.614, 1.457, 5.7], [8.233, 0.871, 7.678], [0.058, 4.29, 5.31], [7.388, 10.098, 9.888], [2.405, 1.92, 13.03], [3.793, 7.834, 9.292], [1.112, 4.947, 7.678], [1.286, 8.006, 6.031], [9.842, 1.785, 10.393], [3.492, 2.067, 10.542], [4.82, 10.1, 6.066], [6.773, 6.34, 7.464], [2.446, 5.809, 12.441], [10.17, 7.884, 9.949], [9.26, 3.594, 5.979], [5.319, 1.043, 6.556], [2.716, 2.998, 9.424], [4.37, 8.045, 12.97], [2.824, 1.095, 11.683], [9.29, 6.03, 7.661], [9.034, 8.709, 5.952], [0.013, 8.662, 5.302], [8.076, 6.075, 6.58], [2.578, 8.879, 5.642], [1.52, 6.485, 5.553], [8.101, 0.973, 6.055], [6.279, 9.587, 12.244], [7.395, 5.734, 14.999], [9.678, 7.709, 11.492], [7.223, -0.269, 15.514], [3.565, 8.89, 8.071], [4.25, 2.17, 6.16], [3.854, -0.041, 12.111], [8.007, 1.028, 12.059], [6.528, 5.089, 22.412], [2.18, 3.439, 19.19], [3.816, 5.326, 22.511], [3.35, 9.228, 18.508], [9.72, 2.903, 15.08], [7.577, 1.668, 17.246], [10.163, 5.407, 17.025], [3.932, 1.424, 22.551], [7.84, -0.025, 22.553], [9.474, 8.49, 16.775], [4.722, 3.193, 18.868], [8.625, 8.429, 18.623], [4.943, 1.884, 16.48], [6.597, 7.017, 21.725], [1.034, 3.282, 20.942], [4.894, 7.039, 22.944], [10.114, 3.207, 22.531], [8.853, 6.434, 14.629], [1.375, 4.632, 14.826], [1.96, 3.951, 13.071], [7.517, 6.58, 18.184], [0.738, 9.662, 16.199], [7.835, 1.08, 20.16], [2.626, 0.248, 16.828], [9.19, 8.797, 22.346], [1.879, 6.239, 19.464], [3.49, 5.167, 18.847], [2.094, 9.81, 14.622], [9.164, 1.351, 18.585], [7.656, 7.775, 23.118], [7.943, 5.9, 20.58], [8.806, 4.826, 22.105], [5.323, 1.673, 21.118], [3.262, 1.843, 18.168], [2.346, 1.833, 21.469], [4.526, 5.114, 20.696], [9.787, 10.011, 18.942], [1.962, 4.739, 21.948], [2.611, -0.284, 22.71], [8.115, 8.73, 20.636], [6.018, 3.595, 20.963], [8.382, 3.669, 11.616], [2.864, 9.014, 20.456], [10.018, 6.953, 19.026], [9.889, 6.486, 22.591], [3.805, 8.653, 22.181], [5.793, 7.172, 17.383], [3.629, 8.566, 14.813], [4.263, 3.374, 23.026], [5.124, -0.266, 22.671], [7.651, 3.014, 22.01], [4.549, 8.744, 16.678], [2.248, 5.455, 17.192], [8.89, 5.166, 18.764], [4.217, 7.178, 18.654], [9.017, 1.518, 21.888], [7.181, 3.829, 19.186], [-0.162, 0.069, 22.498], [2.406, 2.791, 16.415], [6.253, 3.309, 17.412], [6.46, -0.166, 21.045], [0.385, 3.501, 16.475], [10.334, 1.034, 16.82], [2.509, 7.067, 22.407], [1.319, -0.063, 20.978], [6.695, 7.164, 15.54], [0.926, 6.544, 21.199], [5.431, 8.488, 20.778], [-0.104, 1.632, 20.363], [10.124, 4.759, 20.48], [0.468, 8.513, 21.314], [4.771, 0.234, 18.449], [0.941, 6.737, 17.574], [8.381, 8.562, 15.16], [3.886, 6.562, 14.982], [6.778, 9.03, 17.842], [3.814, 4.044, 13.887], [3.225, 1.163, 15.127], [4.923, 5.079, 17.19], [6.555, 5.307, 13.715], [9.767, 3.277, 18.214], [7.349, 4.563, 16.171], [2.203, 0.522, 19.225], [8.834, 1.16, 15.41], [1.099, 7.46, 15.666], [9.757, 9.994, 14.747], [0.085, 4.647, 12.516], [3.408, 4.784, 15.706], [4.7, -0.151, 14.906], [0.311, 6.376, 14.156], [5.74, -0.049, 16.597], [4.752, 5.809, 13.144], [1.58, 8.548, 17.808]]}, "run_times": ["melt and quench of 2 cells with the learned potential PET-MAD, 64 runs (165 atoms): 2,443 to 5,454 s each on 4 vCPUs (AMD EPYC, Intel Xeon).", "r²SCAN relaxation, 128 runs (165 atoms): 82 to 1,142 s each on 16 vCPUs (AMD EPYC, Intel Xeon).", "HSE06 single point, 4 runs (165 atoms): 401 to 666 s each on 16 vCPUs (AMD EPYC)."]}